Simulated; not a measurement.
{"formula": "Pt2MnIn", "space_group": "I4/mmm", "property": "relaxed structure and formation energy", "method": {"name": "r²SCAN", "program": "our DFT code", "known_error": "On magnetic metals in our tests, it missed measured formation enthalpies by 0.08 eV per atom and volumes by 2% on average. Its competing phases and elements may have used any of our builds. Put on one zero, their energies agreed within 0.13 meV per atom in nine of ten, but about one magnetic run in fifty ended in another state."}, "notes": ["A learned potential took the relaxation's first steps, and DFT finished it. No distortion of lower symmetry was looked for, except any that an order of spins or orbitals brings, so the crystal may be unstable against one.", "The values with spin–orbit coupling rest on a further run, with no atom moved and the spins started along c. All the others leave it out. In our tests on six compounds, our DFT code and VASP differed by 0.01 eV per atom on average in the coupling's effect on the formation energy.", "The hull is built from a list of measured and predicted phases of these elements, in the same method. Most of those were relaxed by a learned potential and then loosely by DFT, which in a few left the potential's cell as it was.", "In our tests the cohesive energies of 22 transition metals missed by 0.4 eV per atom on average, and a compound carries its elements' errors in proportion.", "The states at the Fermi level are averaged over about 0.1 eV.", "r²SCAN can give a metal moments that are too large, or that the real one lacks, and can choose the wrong order."], "structure": {"cell": {"a": 4.126, "c": 7.572}, "sites": [["Pt", "4d", 0, 0.5, 0.25], ["Mn", "2a", 0, 0, 0], ["In", "2b", 0, 0, 0.5]], "relaxed_in": "r²SCAN", "before_relaxation": {"source": "a calculated one from the Alexandria database", "space_group": "I4/mmm", "cell": {"a": 4.131, "c": 7.659}, "sites": [["Pt", "4d", 0, 0.5, 0.25], ["Mn", "2a", 0, 0, 0], ["In", "2b", 0, 0, 0.5]]}}, "values": {"formation_energy_eV_per_atom": -0.635, "energy_above_hull_meV_per_atom": 58, "cohesive_energy_eV_per_atom": 4.88, "band_gap_eV": 0.0, "states_at_fermi_level_per_eV_per_atom": 0.3, "unenhanced_sommerfeld_coefficient_mJ_per_K2_per_mol_of_atoms": 0.71, "density_g_per_cm3": 14.42, "volume_Å3_per_atom": 16.12, "magnetic_order": "ferromagnetic", "kind_of_order_is_decided_in_this_method": true, "net_moment_μB_per_formula_unit": 4.42, "formation_energy_with_spin_orbit_eV_per_atom": -0.604, "band_gap_with_spin_orbit_eV": 0.0, "states_at_fermi_level_with_spin_orbit_per_eV_per_atom": 0.31, "dimensions_of_bonding": 3, "is_polar": false, "nearest_neighbours_Å": {"Pt–In": 2.8, "Pt–Mn": 2.8}, "neighbours": {"Pt": "4 Mn at 2.80 Å, 4 In at 2.80 Å and 4 Pt at 2.92 Å [cuboctahedron]", "Mn": "8 Pt at 2.80 Å and 4 In at 2.92 Å [cuboctahedron]", "In": "8 Pt at 2.80 Å and 4 Mn at 2.92 Å [cuboctahedron]"}, "lowest_mixture_of_other_formulas": [{"formula": "PtIn", "space_group": "P6_3/mmc", "share_of_atoms": 0.5, "formation_energy_eV_per_atom": -0.626, "structure_is_from": "OQMD"}, {"formula": "MnPt", "space_group": "P4/mmm", "share_of_atoms": 0.5, "formation_energy_eV_per_atom": -0.76, "structure_is_from": "the Materials Project"}], "energy_above_that_mixture_meV_per_atom": 58}, "notes_on_the_results": {"notes": ["The formation energy is relative to fcc Pt, antiferromagnetic δ-Mn (lower in r²SCAN than its usual form) and tetragonal In.", "Another structure of this formula, one built by analogy with a form of Pd₂MnIn, in space group Fm-3m, lies 45 meV per atom above the crystal."]}, "run_times": {"relaxation_and_ground_state": ["The learned potential PET-OMat, first guess at the structure, which DFT may not use (4 atoms): 10 s on 4 vCPUs (AMD EPYC).", "Our DFT code, r²SCAN single point, 5 runs (spin-polarised): from 6 s (4 atoms, 128 k-points) to 19 s (8 atoms, 300 k-points, light settings) on 4 vCPUs (AMD EPYC), summing to 56 s.", "Our DFT code, r²SCAN single point, 3 runs (spin-polarised): from 9 s (8 atoms, 300 k-points, light settings) to 17 s (16 atoms, 256 k-points, light settings) on 16 vCPUs (AMD EPYC), summing to 36 s.", "Our DFT code, r²SCAN relaxation (4 atoms, 600 k-points, spin-polarised, 4 steps): 18 s on 4 vCPUs (AMD EPYC).", "Our DFT code, r²SCAN relaxation, 2 runs (spin-polarised): 15 s (4 atoms, 3,456 k-points, 4 steps) and 15 s (8 atoms, 320 k-points, 6 steps) on 16 vCPUs (AMD EPYC).", "Our DFT code, r²SCAN single point with band energies (4 atoms, 3,456 k-points, bands at 301 k-points, spin-polarised): 11 s on 16 vCPUs (AMD EPYC).", "Our DFT code, r²SCAN single point with density of states (4 atoms, 2,000 k-points, spin-polarised): 33 s on 4 vCPUs (AMD EPYC).", "Our DFT code, r²SCAN+SOC single point with density of states (4 atoms, 2,000 k-points): 22 s on 16 vCPUs (AMD EPYC).", "Together these used 34 vCPU-minutes."]}}